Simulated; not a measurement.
{"formula": "TaCo9Al2", "space_group": "P4/mmm", "property": "magnetocrystalline anisotropy and orbital moments", "method": {"name": "r²SCAN with spin–orbit coupling, in the projected form, by second variation, summed by tetrahedra, without the spins' canting", "program": "dft", "known_error": "On 20 ferromagnetic metals in our tests, given their measured structures and orders, it had the measured easy direction for 16 and the anisotropy constant within a factor of two for 10, but another order can reverse its sign. r²SCAN has no unique form for spins that can tilt. On 60 random magnets with small cells, in the DFT code but with smearing, older PAW data and coarser k-meshes, the spin–orbit part in its multicollinear form, which we trust less, differed from the projected form's by a median of 21%, and had the other sign for 6."}, "notes": ["With so heavy an element, second variation can be a third off a self-consistent result.", "The anisotropy is for 0 K, and includes the dipolar energy. We haven't tested the orbital moments against measurements.", "An element's sites are numbered as they come in the structure.", "The remaining notes are on the crystal's structure and ground state.", "r²SCAN puts the magnetic metals Cr, Fe and Co too low in energy beside many of their compounds, so one that has been made can seem unstable, most of all where that element is among its competing phases.", "r²SCAN can give a metal moments that are too large, or that the real one lacks, and can choose the wrong order."], "caution": "The crystal's structure or ground state is in some doubt; see the notes after the results.", "values": {"anisotropy_constant_MJ_per_m3": -0.96, "anisotropy_energy_meV_per_magnetic_atom": -0.094, "easy_plane_at_right_angles_to": "c", "direction_is_clear_of_the_k_point_error": true, "field_that_turns_it_out_of_the_plane_T": 2.1, "spin_magnetisation_T": 1.13, "orbital_moments_μB": {"spins along c": {"Ta": 0.022, "Co1": 0.079, "Co2": 0.048, "Co3": 0.069, "Co4": 0.05, "Al": -0.002}, "spins along a": {"Ta": 0.028, "Co1": 0.073, "Co2": 0.051, "Co3": 0.068, "Co4": 0.057, "Al": -0.003}}}, "structure": {"cell": {"a": 3.998, "c": 8.813}, "sites": [["Ta", "1a", 0, 0, 0], ["Co", "1c", 0.5, 0.5, 0], ["Co", "2e", 0, 0.5, 0.5], ["Co", "2h", 0.5, 0.5, 0.3385], ["Co", "4i", 0, 0.5, 0.1776], ["Al", "2g", 0, 0, 0.34]], "relaxed_in": "r²SCAN", "starting_structure": "a guess, made by putting other elements into another crystal's structure, and relaxing or resizing it with learned potentials"}, "ground_state": {"method": "r²SCAN", "program": "dft", "energy_above_hull_meV_per_atom": 84, "magnetic_order": "ferromagnetic"}, "notes_on_the_results": {"notes": ["Spin–orbit coupling is added to the collinear state by second variation. In r²SCAN the spin moments within atomic spheres are Ta −0.21, Co1 1.82, Co2 1.52, Co3 2.10, Co4 1.49, Al −0.05 μB.", "The spins lie in the plane at right angles to c. Along c they cost 0.094 meV per magnetic atom more, so K = −0.96 MJ/m³, to within about 0.05 from the k-points and how they are summed.", "In meV per magnetic atom, the energy along a less that along c is made of −0.096 from spin–orbit coupling in second variation with smearing, −0.003 from removing the smearing and +0.006 from the dipolar fields between the atoms (without a sample's shape). Half the change in each element's spin–orbit energy is Ta −0.024, Co −0.071, Al +0.000. That splits what two elements cause together equally between them, and would add up to the first part if second order were exact.", "Orbital moments are means over a site's atoms, projected on orthogonalised (Löwdin) atomic orbitals, in second variation, and positive where parallel to the atom's spin.", "As a magnet it has no easy axis, and so no magnetic hardness.", "The dipolar part is summed over the spin density of the run without spin–orbit coupling. It leaves out each atom's field on itself, taking an atom to be all the points that lie nearest to it.", "In its projected form, r²SCAN sees the spin density only along the direction that is being tested, so a tilt of the spins away from that direction has no exchange field. Symmetry lets the spins cant when they lie along some of these directions. The projected form leaves out the energy of that canting, which can exceed the whole anisotropy, and reverse its sign.", "The finest k-mesh has 3,456 points. The directions' energies are summed on it by tetrahedra, which have no smearing but converge more slowly with the k-mesh. The density, the spin and orbital moments and the elements' shares have a Gaussian smearing of 0.1 eV. The PAW data and the cutoff, of 561 eV, are the defaults of the DFT code.", "The remaining notes are on the crystal's structure and ground state.", "The crystal's relaxation moved far from the starting structure."]}, "run_times": {"this_property": ["r²SCAN single point (12 atoms, 432 k-points, spin-polarised): 1.7 min on 4 vCPUs (Intel Xeon).", "NumPy and SciPy, dipolar sum over the spin density: 8 s on 4 vCPUs (Intel Xeon).", "r²SCAN single point with force-theorem magnetic anisotropy, continued from the converged state (12 atoms, 432 k-points, 3,456-point k-mesh for the non-self-consistent bands, spin-polarised): 10 min on 4 vCPUs (Intel Xeon).", "Together these used 49 vCPU-minutes."]}}